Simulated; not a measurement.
{"formula": "Ba2Ti2F11", "space_group": "P3_221", "property": "orbital make-up of the electronic states", "method": {"name": "r²SCAN+U (U = 1.4 eV on Ti), with Löwdin's projections of the states", "program": "our DFT code", "known_error": "In our tests on eleven compounds of Cr to Ni, VASP's U, which acts on other orbitals than our DFT code's, gave the d states 1 to 9 points more of the valence edge, in one made the lowest empty state another band's, and moved the d states' centre up by up to 0.4 eV and the anion's p down by up to 0.6 in the five where those were compared, while another choice of orbitals often changes a share by 10 to 60% of itself."}, "notes": ["Our DFT code projects the states on free atoms' orbitals, made orthogonal by Löwdin's method, and our own script averages over energy, so counts and shares are approximate.", "A shell's centre is the mean energy of the middle 80% of its filled states, over all its element's atoms, and its marks are the means around their 10% and 90% points. Its count includes its share of the bonds, so a formally empty shell has one too.", "What a shell has below the lowest energy that is counted, as in the 2s bands of N, O and F, is left out, so its count can be short.", "Energies are from the valence-band top, and states are counted down to −12 eV, or −17 for Ba 5p. A shell may have gaps between its marks, so its centre is a mean and needn't be a level. Weight in a distant band can pull a mark far out, and the centre too.", "The U lowers the filled states of the shell that it acts on and raises the empty ones, so these figures depend on its size.", "The shares of the highest filled and the lowest empty state are means over any states that are degenerate with them. Those within 0.3 eV can differ, since a flatter band nearby can outweigh that state.", "The rest of the states lies in shells that aren't named, such as most elements' outer s, or in no orbital, as between the atoms. Most metals' empty p shells aren't projected on, so their neighbours' counts and shares take in part of that weight.", "The empty d shell of Ba is projected on for the shares, and not for the counts.", "The d shell of Ba is wide enough to take in part of the neighbours' states, so its weight in the filled states can be too high.", "These states are calculated without spin–orbit coupling, which would split Ba 5p.", "The remaining notes are on the crystal's structure and ground state.", "In our tests on five chlorides and bromides, the gap in r²SCAN with a U was up to 1.5 eV too narrow. We have tested no fluoride, whose gap may be several eV too narrow.", "r²SCAN+U can choose the wrong magnetic order, or give one to a crystal that really has none.", "A U can give moments to a compound with one d electron that really has none, as it does the metal SrVO₃, and VO₂, whose ions really pair."], "caution": "The crystal's structure or ground state is in some doubt; see the notes after the results.", "values": {"filled_shells": {"Ba 5p": {"electrons_per_atom": 6.0, "centre_eV": -12.77, "lower_mark_eV": -12.9, "upper_mark_eV": -11.6}, "Ti 3d": {"electrons_per_atom": 1.8, "centre_eV": -5.45, "lower_mark_eV": -7.4, "upper_mark_eV": 0.0}, "F 2p": {"electrons_per_atom": 5.6, "centre_eV": -5.8, "lower_mark_eV": -7.1, "upper_mark_eV": -4.6}}, "shares_within_0.3_eV_of_the_valence_band_top_percent": {"Ti 3d": 85, "F 2p": 12, "Ba 5d": 1, "the rest": 2}, "shares_within_0.3_eV_of_the_conduction_band_bottom_percent": {"Ti 3d": 82, "F 2p": 15, "Ba 5d": 1, "the rest": 2}, "shares_of_the_highest_filled_state_percent": {"Ti 3d": 85, "F 2p": 13, "the rest": 2}, "shares_of_the_lowest_empty_state_percent": {"Ti 3d": 83, "F 2p": 14, "Ba 5d": 1, "the rest": 2}, "other_spins_edge_below_the_valence_band_top_eV": 4.17, "other_spins_edge_above_the_conduction_band_bottom_eV": 1.34, "top_and_bottom_have_opposite_spins": false}, "structure": {"cell": {"a": 7.178, "c": 14.833}, "sites": [["Ba", "3a", 0.1929, 0, "2/3"], ["Ba", "3b", 0.4561, 0, "1/6"], ["Ti", "6c", 0.1713, 0.3926, 0.0971], ["F", "3a", 0.7636, 0, "2/3"], ["F", "6c", 0.0129, 0.781, 0.1551], ["F", "6c", 0.0522, 0.494, 0.011], ["F", "6c", 0.1234, 0.2736, 0.5652], ["F", "6c", 0.1674, 0.5303, 0.2041], ["F", "6c", 0.2294, 0.5674, 0.407]], "relaxed_in": "r²SCAN+U (U = 1.4 eV on Ti)", "starting_structure": "a calculated one from the Alexandria database"}, "ground_state": {"method": "r²SCAN+U", "program": "our DFT code", "energy_above_hull_meV_per_atom": 61, "magnetic_order": "ferromagnetic", "kind_of_order_is_decided_in_this_method": false}, "notes_on_the_results": {"notes": ["The highest energy at which Ba 5p holds most of the states is −12.56 eV, and the next band begins 4.40 eV above that.", "The remaining notes are on the crystal's structure and ground state.", "The magnetic order is undecided, since the lowest states are too close to rank with confidence.", "The electrons with a U may settle in several states, and this is the lowest that a search found in this cell."]}, "run_times": {"this_property": ["Our DFT code, r²SCAN+U single point with density of states, 2 runs (45 atoms, 75 k-points, 324-point k-mesh for the density of states, spin-polarised): 6.4 to 6.5 min each on 16 vCPUs (AMD EPYC).", "Of these, the runs added for the analysis of the shells (methods run: r²SCAN+U) used 1.7 vCPU-hours.", "Of these, the runs added for the analysis of the band edges (methods run: r²SCAN+U) used 1.7 vCPU-hours.", "A calculation may also rest on runs that weren't added for it."]}}